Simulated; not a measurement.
{"formula": "SnSe", "space_group": "Pnma", "property": "the band gap in LAK, TASK, mTASK or HLE17, semilocal stand-ins for a hybrid", "method": {"name": "a meta-GGA made for gaps, starting from the crystal as relaxed in r²SCAN+rVV10", "program": "VASP 6.6.1", "settings": {"functional": "LAK"}, "run_in": "LAK", "in_general": "Each meta-GGA is self-consistent on the ground state's structure and magnetic order, without spin–orbit coupling. In our tests against measured gaps, mean errors for s–p semiconductors and wide-gap insulators were: TASK +0.1 and −0.5 eV, mTASK +0.4 and +0.5, LAK −0.2 and −2.4, HLE17 −0.3 and −1.7, and r²SCAN −0.6 and −2.5. All were low for oxides with empty d shells, and TASK averaged −0.7 in oxides and fluorides. VASP gives the levels, and our own scripts find the band edges. Any check in GPAW calls Libxc through a wrapper of our own for LAK and HLE17, and makes some of its PAW files afresh."}, "values": {"band_gap_in_LAK_in_eV": 1.09, "excess_of_the_least_direct_gap_over_the_band_gap_in_LAK_in_eV": 0.28}, "structure": {"cell": {"a": 11.528, "b": 4.121, "c": 4.576}, "sites": [["Sn", "4c", 0.1179, 0.25, 0.1161], ["Se", "4c", 0.3536, 0.25, 0.0145]], "relaxed_in": "r²SCAN+rVV10", "starting_structure": "a calculated one from the Materials Project"}, "notes_on_the_results": {"notes": ["Band gap in LAK, by VASP, on the structure that r²SCAN+rVV10 gave: 1.09 eV, indirect, from a point near k = (0, 0, 0.44) to a point near k = (0, 0.33, 0). The least direct gap is 1.37 eV, at a point near k = (0, 0.31, 0). Here k is in the reciprocal axes of the conventional cell.", "Band gap in r²SCAN+rVV10 itself, by our DFT code in the ground state: 0.87 eV, indirect, from a point near k = (0, 0, 0.33) to a point near k = (0, 0.32, 0)."]}, "run_times": {"this_calculation": ["VASP, LAK ground state and band-edge search (8 atoms, 48 k-points): 2.2 min on 16 vCPUs (AMD EPYC)."]}}